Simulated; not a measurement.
{"formula": "Y(CN2)F", "space_group": "P2_1/m", "property": "band gap under pressure", "method": {"name": "r²SCAN, from cells of slightly less and more volume with the shape and atoms relaxed, at 0 K", "program": "dft", "known_error": "In our tests of r²SCAN on nine mostly stiff crystals without moments, the gap's dE/d ln V was on average 1.0 eV from the measured one and its dE/dP 7 meV per GPa, though a soft crystal's error per GPa can be many times that."}, "notes": ["The remaining notes are on the crystal's structure and ground state.", "The gap in r²SCAN is typically 20 to 30% too narrow, by our tests."], "caution": "Some of these results are doubtful; see the notes after them.", "structure": {"cell": {"a": 5.421, "b": 3.504, "c": 6.452, "beta": 97.38}, "sites": [["Y", "2e", 0.1443, 0.25, 0.2687], ["C", "2e", 0.3517, 0.25, 0.8318], ["N", "2e", 0.1381, 0.25, 0.8803], ["N", "2e", 0.5595, 0.25, 0.7831], ["F", "2e", 0.8346, 0.25, 0.4867]], "relaxed_in": "r²SCAN", "starting_structure": "a calculated one from the Alexandria database"}, "values": {"gap_slope_with_pressure_meV_per_GPa": null, "gap_slope_with_log_volume_eV": null, "least_direct_gap_slope_with_log_volume_eV": 1.85, "hydrostatic_bulk_modulus_GPa": 74.2}, "ground_state": {"method": "r²SCAN", "program": "dft", "energy_above_hull_meV_per_atom": 12, "band_gap_eV": 3.73, "magnetic_order": "none"}, "notes_on_the_results": {"notes": ["With 2% less and more volume (steps of 0.02 in ln V), and the shape and atoms relaxed, the pressure changes by +1.53 and −1.44 GPa, which is a bulk modulus of 74.2 GPa. Each 1% of volume changes a by 0.24%, b by 0.09% and c by 0.56%, and the angles too.", "The r²SCAN gap changes by −47 meV when squeezed and by +39 meV when stretched. Those make no single slope. The squeezed side alone gives a dE/d ln V of 2.33 eV and the stretched side 1.93, and neither counts as a result.", "The least direct gap changes by −40 meV when squeezed and by +34 meV when stretched, so its dE/d ln V is 1.85 eV and its dE/dP is −25.0 meV per GPa."]}, "run_times": {"this_property": ["r²SCAN relaxation in a fixed cell, 9 runs (10 atoms, 294 k-points): from 6 s (2 steps) to 14 s (6 steps) on 16 vCPUs (AMD EPYC), summing to 88 s.", "r²SCAN single point with band energies, 3 runs (10 atoms, 80 k-points, bands at 86 k-points): 12 to 13 s each on 4 vCPUs (AMD EPYC), summing to 38 s.", "Together these used 26 vCPU-minutes."]}}